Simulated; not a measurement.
{"material": "amorphous Dy₀.₆Er₀.₄O₁.₅ on 4H-SiC", "family": "amorphous insulators on GaN and silicon carbide", "design": {"channel": "4H-SiC", "host": "Dy", "guest": "Er", "share": 0.4, "nitrogen": 0}, "what": "one cell of amorphous Dy₀.₆Er₀.₄O₁.₅", "formula": "Dy24Er16O60", "method": "Quenched from the melt with the learned potential PET-MAD, which also gave the vibrations, and relaxed with its cell in r²SCAN (our DFT code). The gap with vibrations is from one snapshot, so its difference from the gap at rest is noisy. A gap is at Γ. It passes over one filled level for every 20 anions, and up to as many empty ones that are spread over fewer than ten atoms. The optical permittivity is from r²SCAN in VASP.", "check_against_measurements": {"summary": "Barriers for holes were compared with 18 photoemission values from three groups, mostly of simple oxides on GaN. A change of insulator within one group's values was 0.63 eV off, against 1.03 eV for predicting no change, but among the metal oxides alone it was hardly better than predicting no change. Barriers for electrons failed the same check (1.6 eV off, no better than no change), and oxynitrides, the interface's own dipole and the other properties are unchecked.", "properties": {"barrier for holes": {"bar": "missed, with an error in a change of 0.63 eV, where 0.5 was allowed and predicting no change gives 1.03", "least_change_taken_as_resolved": "0.65 eV"}}, "failed": {"barrier for electrons": "an error in a change of 1.63 eV, against a bar of 0.50 and 1.60 for predicting no change"}}, "known_limit": "Against 12 measured cases on GaN and SiC, ten of this method's conduction edges were within about 0.8 eV, as often high as low. MgO's was about 3 eV too low, and that of an oxide of Al and Ti 1.5 eV too high. So a change in the barrier for electrons between insulators was no better than predicting none. Where our DFT code holds a lanthanide's 4f shell in the core, it uses pslibrary's PAW files with an added f projector. That projector was set by agreement with VASP, so a repeat in VASP isn't wholly independent.", "caveats": ["The learned potential treated Dy as Y. DFT has Dy with its 4f shell in the core, so the edges leave out any 4f levels.", "The learned potential treated Er as Y. DFT has Er with its 4f shell in the core, so the edges leave out any 4f levels.", "By our own rule, a cell is partly crystallised if its cations' strongest Bragg peak is over half a perfect crystal's. Glassy ones have 0.15 to 0.4 of it, and some lie between.", "The hybrid's gaps of these glasses can miss those of real films by about 2 eV either way. Silica's is 9.9 eV against a measured 8.9 (Afanas'ev and Stesmans, 2000), and MgO's barriers on GaN are 2.3 eV for holes and 0.1 for electrons, against a measured 1.2 and 2.8 (Supardan and colleagues, 2019)."], "quench_ps": 14.1, "partly_crystallised": false, "density_g_cm3": 8.353, "optical_permittivity_zz": 3.808, "gap_ev": {"r2scan": 3.708, "hse06": 4.705, "dielectric_dependent_pbe0": 5.556, "dielectric_dependent_pbe0_with_vibrations": 5.387}, "cations": {"Dy": {"anions_around": 6.042, "median_bond_angstrom": 2.276}, "Er": {"anions_around": 6.25, "median_bond_angstrom": 2.263}}, "largest_force_left_ev_angstrom": 0.036, "structure_from_learned_potential": {"lattice_angstrom": [[11.552, 0.0, 0.0], [0.0, 11.552, 0.0], [0.0, 0.0, 11.552]], "sites_fractional": [["O", 0.0597, 0.814, 0.8085], ["Er", 0.022, 0.0093, 0.7543], ["O", 0.554, 0.3611, 0.8546], ["O", 0.9003, 0.9051, 0.6394], ["Dy", 0.5314, 0.8729, 0.1651], ["Er", 0.3199, 0.7216, 0.433], ["O", 0.8711, 0.353, 0.073], ["Dy", 0.4108, 0.5344, 0.6304], ["O", 0.6404, 0.388, 0.1728], ["O", 0.73, 0.7202, 0.4752], ["Dy", 0.266, 0.1857, 0.1921], ["O", 0.8793, 0.7083, 0.9576], ["Er", 0.68, 0.3188, 0.482], ["O", 0.49, 0.668, 0.5153], ["O", 0.8383, 0.3536, 0.8459], ["Dy", 0.1438, 0.442, 0.1323], ["Dy", 0.67, 0.1768, 0.2207], ["Dy", 0.4708, 0.7632, 0.8825], ["O", 0.8705, 0.6095, 0.1783], ["Dy", 0.9142, 0.1977, 0.9517], ["O", 0.1102, 0.1065, 0.3082], ["O", 0.043, 0.2114, 0.801], ["Er", 0.4497, 0.385, 0.2402], ["Dy", 0.4914, 0.2257, 0.7002], ["O", 0.1784, 0.5969, 0.2419], ["O", 0.3341, 0.4679, 0.0821], ["O", 0.0975, 0.3154, 0.537], ["O", 0.3639, 0.8143, 0.236], ["O", 0.1027, 0.8485, 0.1384], ["Er", 0.5979, 0.6242, 0.3674], ["Er", 0.6906, 0.9927, 0.932], ["O", 0.3488, 0.235, 0.8552], ["Dy", 0.4589, 0.1189, 0.9697], ["O", 0.4582, 0.8529, 0.7226], ["O", 0.5463, 0.2508, 0.3539], ["O", 0.2802, 0.5449, 0.4991], ["O", 0.7162, 0.5347, 0.9485], ["O", 0.2947, 0.5043, 0.7788], ["O", 0.5101, 0.9362, 0.9871], ["Er", 0.4912, 0.0583, 0.4439], ["Dy", 0.8411, 0.578, 0.5277], ["Dy", 0.718, 0.027, 0.6712], ["Dy", 0.975, 0.3596, 0.6943], ["O", 0.5227, 0.7039, 0.0591], ["O", 0.3328, 0.0899, 0.3364], ["O", 0.1258, 0.0047, 0.5798], ["Er", 0.7417, 0.877, 0.3733], ["O", 0.805, 0.2546, 0.3321], ["Dy", 0.3433, 0.6512, 0.1357], ["Er", 0.6068, 0.766, 0.6321], ["O", 0.7641, 0.6402, 0.6895], ["O", 0.279, 0.0461, 0.0533], ["O", 0.0057, 0.629, 0.4532], ["O", 0.8365, 0.0707, 0.8249], ["O", 0.6528, 0.7587, 0.2534], ["O", 0.7445, 0.8814, 0.0712], ["O", 0.4263, 0.2464, 0.106], ["Dy", 0.0219, 0.7065, 0.2674], ["Dy", 0.1581, 0.6324, 0.8128], ["O", 0.9099, 0.8676, 0.2923], ["O", 0.2895, 0.7317, 0.9419], ["O", 0.5316, 0.6185, 0.7623], ["Dy", 0.6764, 0.4833, 0.7557], ["O", 0.7252, 0.4907, 0.3982], ["O", 0.2204, 0.7579, 0.6196], ["Er", 0.9749, 0.2161, 0.2423], ["O", 0.217, 0.0052, 0.8126], ["Dy", 0.1425, 0.4606, 0.4146], ["Er", 0.9151, 0.5168, 0.944], ["O", 0.2562, 0.3478, 0.2923], ["Er", 0.1855, 0.1614, 0.9151], ["O", 0.3729, 0.9026, 0.4714], ["O", 0.9944, 0.5423, 0.754], ["O", 0.0298, 0.0239, 0.962], ["Er", 0.8666, 0.7666, 0.7846], ["O", 0.0105, 0.4033, 0.2754], ["O", 0.3653, 0.1297, 0.5863], ["Dy", 0.8227, 0.4399, 0.2401], ["O", 0.1011, 0.5329, 0.9746], ["Er", 0.3834, 0.4123, 0.9124], ["O", 0.6475, 0.1603, 0.0283], ["O", 0.628, 0.1649, 0.5769], ["O", 0.1483, 0.8094, 0.3829], ["O", 0.4404, 0.5705, 0.2823], ["O", 0.6976, 0.8623, 0.7885], ["Dy", 0.1969, 0.155, 0.4853], ["Dy", 0.9248, 0.9319, 0.1124], ["Er", 0.0618, 0.8183, 0.5462], ["Dy", 0.3105, 0.9341, 0.6508], ["O", 0.5474, 0.4004, 0.6135], ["Dy", 0.7274, 0.6884, 0.0726], ["O", 0.8663, 0.1093, 0.1302], ["O", 0.6383, 0.933, 0.5292], ["O", 0.8121, 0.4018, 0.6057], ["O", 0.6112, 0.0063, 0.2873], ["Er", 0.2222, 0.936, 0.2757], ["Dy", 0.6832, 0.3518, 0.9946], ["O", 0.111, 0.2509, 0.0782], ["Dy", 0.1778, 0.8893, 0.9641], ["O", 0.5745, 0.0945, 0.8027]]}, "structure_after_r2scan": {"lattice_angstrom": [[11.222, 0.089, 0.233], [0.089, 11.497, -0.149], [0.233, -0.149, 11.62]], "sites_fractional": [["O", 0.0633, 0.8137, 0.8102], ["Er", 0.021, 0.0009, 0.7608], ["O", 0.5413, 0.3672, 0.8578], ["O", 0.9033, 0.8863, 0.65], ["Dy", 0.5269, 0.8825, 0.1658], ["Er", 0.3295, 0.7211, 0.4217], ["O", 0.8681, 0.3639, 0.0656], ["Dy", 0.4102, 0.5378, 0.619], ["O", 0.6353, 0.4089, 0.1766], ["O", 0.7378, 0.7199, 0.4635], ["Dy", 0.2755, 0.1804, 0.201], ["O", 0.8932, 0.7002, 0.9598], ["Er", 0.6779, 0.3159, 0.4807], ["O", 0.4982, 0.6688, 0.5082], ["O", 0.8278, 0.3546, 0.8435], ["Dy", 0.1479, 0.4373, 0.1329], ["Dy", 0.659, 0.1823, 0.2149], ["Dy", 0.4855, 0.7655, 0.8779], ["O", 0.8611, 0.616, 0.1929], ["Dy", 0.8902, 0.1948, 0.9526], ["O", 0.1059, 0.1066, 0.3148], ["O", 0.0362, 0.2087, 0.8071], ["Er", 0.4477, 0.3952, 0.2484], ["Dy", 0.4844, 0.2278, 0.7006], ["O", 0.1767, 0.5986, 0.233], ["O", 0.3482, 0.4613, 0.0823], ["O", 0.0975, 0.3149, 0.5377], ["O", 0.357, 0.8181, 0.2343], ["O", 0.1067, 0.8496, 0.1376], ["Er", 0.6064, 0.6256, 0.3583], ["Er", 0.6906, 0.9879, 0.9301], ["O", 0.3388, 0.2426, 0.8686], ["Dy", 0.4618, 0.1301, 0.9695], ["O", 0.4653, 0.8567, 0.7227], ["O", 0.5405, 0.2652, 0.3605], ["O", 0.2907, 0.5413, 0.4793], ["O", 0.7158, 0.5447, 0.9407], ["O", 0.2857, 0.4998, 0.7591], ["O", 0.5104, 0.9464, 0.9893], ["Er", 0.4912, 0.0549, 0.4485], ["Dy", 0.8412, 0.5733, 0.5226], ["Dy", 0.7122, 0.0252, 0.6733], ["Dy", 0.9738, 0.3561, 0.6973], ["O", 0.5267, 0.7141, 0.0573], ["O", 0.3291, 0.08, 0.3447], ["O", 0.1227, 0.9961, 0.5851], ["Er", 0.7379, 0.879, 0.3698], ["O", 0.7983, 0.2574, 0.3269], ["Dy", 0.3458, 0.6538, 0.13], ["Er", 0.6115, 0.763, 0.6248], ["O", 0.7621, 0.6404, 0.6822], ["O", 0.2815, 0.0522, 0.0496], ["O", 0.0132, 0.6276, 0.4553], ["O", 0.835, 0.062, 0.8203], ["O", 0.6479, 0.7675, 0.2526], ["O", 0.745, 0.8843, 0.0677], ["O", 0.4577, 0.2273, 0.1348], ["Dy", 0.0184, 0.7077, 0.2731], ["Dy", 0.1562, 0.6329, 0.8141], ["O", 0.9115, 0.8765, 0.2925], ["O", 0.2952, 0.7253, 0.9375], ["O", 0.5285, 0.6195, 0.7538], ["Dy", 0.6762, 0.4798, 0.7519], ["O", 0.7207, 0.4867, 0.4043], ["O", 0.2298, 0.7495, 0.6162], ["Er", 0.9765, 0.2149, 0.2429], ["O", 0.2185, 0.0066, 0.8145], ["Dy", 0.1413, 0.4586, 0.4155], ["Er", 0.9181, 0.5102, 0.9407], ["O", 0.2572, 0.3513, 0.286], ["Er", 0.175, 0.1602, 0.9237], ["O", 0.3889, 0.8964, 0.474], ["O", 0.9881, 0.5429, 0.7586], ["O", 0.0262, 0.0231, 0.9638], ["Er", 0.8657, 0.755, 0.7873], ["O", 0.0093, 0.4028, 0.2769], ["O", 0.3619, 0.1264, 0.5901], ["Dy", 0.8207, 0.4399, 0.2397], ["O", 0.1145, 0.5112, 0.9642], ["Er", 0.3631, 0.4243, 0.9013], ["O", 0.6725, 0.1712, 0.0122], ["O", 0.6271, 0.1623, 0.5758], ["O", 0.1491, 0.8089, 0.387], ["O", 0.44, 0.586, 0.281], ["O", 0.6925, 0.8498, 0.7984], ["Dy", 0.1923, 0.146, 0.4919], ["Dy", 0.9245, 0.9353, 0.1139], ["Er", 0.0658, 0.8083, 0.5535], ["Dy", 0.3133, 0.9279, 0.6503], ["O", 0.5446, 0.396, 0.6172], ["Dy", 0.7303, 0.6915, 0.0741], ["O", 0.8647, 0.1135, 0.1356], ["O", 0.64, 0.9306, 0.5301], ["O", 0.8121, 0.3985, 0.6049], ["O", 0.6119, 0.0129, 0.2892], ["Er", 0.2076, 0.9342, 0.2762], ["Dy", 0.6697, 0.3691, 0.9964], ["O", 0.1155, 0.2458, 0.0935], ["Dy", 0.1859, 0.8912, 0.9627], ["O", 0.5731, 0.0961, 0.8014]]}, "run_times": ["r²SCAN and HSE06 on the channel's crystal in our DFT code (8 atoms): 8 s on 16 vCPUs (Intel Xeon).", "melt, quench and vibrations of the glass with PET-MAD, 6 runs (100 atoms): 911 to 1,577 s each on 4 vCPUs (AMD EPYC, Intel Xeon).", "r²SCAN relaxation of the glass in our DFT code, 6 runs (100 atoms): 130 to 824 s each on 16 vCPUs (Intel Xeon).", "levels of the glass in our DFT code, once with HSE06 and twice with dielectric-dependent PBE0, 6 runs (100 atoms): 426 to 538 s each on 16 vCPUs (Intel Xeon).", "melt and quench of the insulator on the channel with PET-MAD, 10 runs (275 atoms): 798 to 2,029 s each on 16 vCPUs (AMD EPYC, Intel Xeon).", "r²SCAN relaxation of the stack in our DFT code, 10 runs (371 atoms): 338 to 924 s each on 16 vCPUs (Intel Xeon)."]}